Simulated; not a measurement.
{"formula": "CsPuBr5", "space_group": "P-1", "property": "relaxed structure and formation energy", "method": {"name": "r²SCAN+rVV10", "program": "dft", "known_error": "On compounds of Pa to Cm in our tests, with or without rVV10, it missed over 50 measured formation enthalpies by 0.07 to 0.08 eV per atom and 147 volumes by 2.2% on average."}, "notes": ["A learned potential took the relaxation's first steps, and DFT finished it. No distortion of lower symmetry was looked for, except any that an order of spins or orbitals brings, so the crystal may be unstable against one.", "The values with spin–orbit coupling rest on a further run, with no atom moved and the spins started along c. All the others leave it out. With Pa to Cm we haven't tested the coupling's effect on the formation energy against measurement, and it can differ much between functionals and between programs.", "The hull is built from a list of measured and predicted phases of these elements, in the same method. Most of those were relaxed by a learned potential and then loosely by DFT, which in a few left the potential's cell as it was.", "In our tests the cohesive energies of Th to Cm missed by up to 1 eV per atom.", "The density takes Pu's mass number as 244.", "A label such as Pu1 counts that element's sites, in the structure's order.", "The formation energy is relative to bcc Cs, distorted δ-Pu (not its usual form, antiferromagnetic in r²SCAN+rVV10, unlike the real metal) and solid Br₂.", "Our list of phases has no other structure of this formula, so none was compared.", "A partly filled 5f shell has several states in r²SCAN, and a calculation can end in one that is up to 0.1 eV per atom above the lowest, with another gap and another ranking of the magnetic orders. An order of the 5f electrons can distort a crystal far more here than it really does: in our tests it strained a cubic one by 3.5%.", "The moments on plutonium are the spins alone, without the orbital moment, which opposes the spin and is usually as large or larger. The real moments on plutonium, and their order, may be quite different, or they may vanish.", "Plutonium has no stable isotope, so this crystal is radioactive.", "With spin–orbit coupling a gap in r²SCAN+rVV10 is usually too narrow, so it needn't be nearer the real one than the gap without.", "r²SCAN+rVV10 can choose the wrong magnetic order, or give one to a crystal that really has none."], "caution": "Some of these results are doubtful; see the notes after them.", "values": {"formation_energy_eV_per_atom": -1.752, "energy_above_hull_meV_per_atom": 38, "cohesive_energy_eV_per_atom": 3.45, "band_gap_eV": 0.74, "gap_is_direct": false, "least_direct_gap_eV": 0.76, "density_g_per_cm3": 5.12, "volume_Å3_per_atom": 36.0, "magnetic_order": "ferromagnetic", "kind_of_order_is_decided_in_this_method": false, "net_moment_μB_per_formula_unit": 4.0, "formation_energy_with_spin_orbit_eV_per_atom": -1.764, "band_gap_with_spin_orbit_eV": 0.63, "dimensions_of_bonding": 3, "is_polar": false, "nearest_neighbours_Å": {"Pu–Br": 2.7, "Cs–Br": 3.77}, "neighbours": {"Cs": "12 Br at 3.77 to 3.95 Å [CsBr₁₂ cuboctahedron]", "Pu1 and Pu2": "6 Br at 2.70 to 2.84 Å [PuBr₆ octahedron, angles 86 to 94°]", "Br1 and Br5": "1 Pu at 2.70 Å and 2 Cs at 3.84 to 3.85 Å", "Br2 and Br4": "1 Pu at 2.72 Å and 3 Cs at 3.77 to 3.95 Å", "Br3": "2 Pu at 2.84 Å (178° apart) and 2 Cs at 3.87 and 3.94 Å"}, "lowest_mixture_of_other_formulas": [{"formula": "Cs2PuBr6", "space_group": "Fm-3m", "share_of_atoms": 0.643, "formation_energy_eV_per_atom": -1.905, "structure_is_by_analogy": true}, {"formula": "PuBr4", "space_group": "C2/c", "share_of_atoms": 0.357, "formation_energy_eV_per_atom": -1.583, "structure_is_by_analogy": true}], "energy_above_that_mixture_meV_per_atom": 38}, "structure": {"cell": {"a": 6.689, "b": 7.815, "c": 10.456, "alpha": 78.31, "beta": 79.74, "gamma": 71.55}, "sites": [["Cs", "2i", 0.2498, 0.4978, 0.75], ["Pu", "1a", 0, 0, 0], ["Pu", "1f", 0.5, 0, 0.5], ["Br", "2i", 0.2335, 0.1755, 0.0796], ["Br", "2i", 0.2495, 0.3399, 0.4157], ["Br", "2i", 0.2518, 0.9924, 0.7506], ["Br", "2i", 0.2528, 0.6611, 0.0836], ["Br", "2i", 0.2631, 0.8255, 0.4228]], "relaxed_in": "r²SCAN+rVV10", "before_relaxation": {"source": "a calculated one from the Alexandria database", "space_group": "C2/c", "cell": {"a": 14.48, "b": 8.008, "c": 11.469, "beta": 113.29}, "sites": [["Cs", "4e", 0, 0.5003, 0.25], ["Pu", "4a", 0, 0, 0], ["Br", "4e", 0, 0.0086, 0.25], ["Br", "8f", 0.1387, 0.2505, 0.0656], ["Br", "8f", 0.1451, 0.2393, 0.5763]]}}, "notes_on_the_results": {"notes": ["The crystal's relaxation began in space group C2/c with 14 atoms in the primitive cell, and didn't keep that symmetry.", "Through its 6 Br, each Pu shares corners with 2 Pu (Pu–Br–Pu 178°). That count leaves out Cs.", "The magnetic order is undecided, since an order that lay near or below parallel spins in rougher runs has no final run on this structure.", "The band gap is indirect, from Γ to the zone-boundary point k = (0.5, 0.5, 0.5). Both edges of the gap belong to the majority spin. The least direct gap within one spin lies at Γ. r²SCAN puts the filled 5f levels of plutonium too high and the empty ones too low, so the real gap may be much wider than r²SCAN's, as it was by 1.5 to 2 eV in our tests of three dioxides. Here k is in the reciprocal axes of the conventional cell.", "A run with spin–orbit coupling can settle in several states, so it was started both afresh and from the saved density of a run without the coupling. The start from the density gives the values with the coupling, since it ended 8 meV per Pu atom below the fresh start, which had a gap of 0.76 eV. These starts can't rule out a still lower state. Each run that read the density was on the DFT code, and its time includes a repeat of the run that saved it."]}, "run_times": {"relaxation_and_ground_state": ["The learned potential PET-OMat, first guess at the structure, which DFT may not use (14 atoms): 7 s on 4 vCPUs (Intel Xeon).", "r²SCAN+rVV10 single point (14 atoms, 18 k-points, spin-polarised): 12 min on 4 vCPUs (Intel Xeon).", "r²SCAN+rVV10 single point, 28 runs (spin-polarised): from 23 s (14 atoms, 30 k-points, light settings) to 17 min (14 atoms, 120 k-points) on 16 vCPUs, summing to 65 min.", "r²SCAN+rVV10 relaxation, 10 runs (spin-polarised): from 2.3 min (14 atoms, 48 k-points, 2 steps) to 44 min (28 atoms, 24 k-points, 26 steps) on 16 vCPUs, summing to 3.0 h.", "r²SCAN+rVV10 relaxation, 8 runs (spin-polarised): from 2.4 min (14 atoms, 96 k-points, 2 steps) to 17 min (28 atoms, 60 k-points, 2 steps) on 32 vCPUs, summing to 59 min.", "r²SCAN+rVV10 relaxation, with its SCF unconverged, 9 runs (spin-polarised): from 98 s (14 atoms, 48 k-points) to 9.1 min (28 atoms, 48 k-points) on 16 vCPUs, summing to 39 min.", "r²SCAN+rVV10 single point with band energies, 3 runs (14 atoms, spin-polarised): from 3.4 min (90 k-points, bands at 174 k-points) to 9.8 min (90 k-points, bands at 36 k-points) on 16 vCPUs, summing to 19 min.", "r²SCAN+rVV10+SOC single point with band energies (14 atoms, 36 k-points, bands at 19 k-points): 11 min on 32 vCPUs (Intel Xeon).", "r²SCAN+rVV10+SOC single point with band energies, 2 runs (14 atoms, 36 k-points): 18 min (bands at 19 k-points) and 39 min (with a search for the band edges over many further k-points) on 16 vCPUs (Intel Xeon).", "Together these used 134 vCPU-hours."]}}